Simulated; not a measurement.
{"formula": "Rb2KAsF6", "space_group": "Fm-3m", "property": "spin–orbit splittings at the band edges", "method": {"name": "r²SCAN with spin–orbit coupling", "program": "dft", "known_error": "In our tests on 11 semiconductors with no atom heavier than tellurium, r²SCAN's split-off energies were typically 5% under the measured ones (in Carrier and Wei, arXiv:cond-mat/0403409), while its gaps are usually too narrow, and its spin splittings have had only one test against measurement (Sakano et al., arXiv:1205.3005)."}, "notes": ["The bands, and so the gap, were made self-consistent with spin–orbit coupling, with no atom moved.", "The crystal has an inversion, which with time reversal keeps every level twofold, so no band's spins are split.", "The remaining notes are on the crystal's structure and ground state.", "The gap of a halide in r²SCAN is typically 25 to 35% too narrow, by our tests."], "values": {"r²SCAN_gap_without_the_coupling_eV": 4.98, "r²SCAN_gap_with_the_coupling_eV": 4.95, "valence_top_at": "L", "conduction_bottom_at": "L", "valence_spin_splitting_meV": 0, "valence_spin_splitting_coefficient_α_eV_Å": 0, "conduction_spin_splitting_meV": 0, "conduction_spin_splitting_coefficient_α_eV_Å": 0}, "structure": {"cell": {"a": 9.084}, "sites": [["Rb", "8c", 0.25, 0.25, 0.25], ["K", "4a", 0, 0, 0], ["As", "4b", 0.5, 0.5, 0.5], ["F", "24e", 0.2745, 0, 0]], "relaxed_in": "r²SCAN", "starting_structure": "a calculated one from the Materials Project"}, "ground_state": {"method": "r²SCAN", "program": "dft", "energy_above_hull_meV_per_atom": 76, "magnetic_order": "none"}, "notes_on_the_results": {"notes": ["Without the coupling, neither edge is a threefold level that lies clear of the other bands, so no split-off energy is given.", "The remaining notes are on the crystal's structure and ground state.", "Another structure of this formula, one from OQMD in space group P2_1/c, lies 11 meV per atom below the crystal."]}, "run_times": {"this_property": ["r²SCAN+SOC single point with band energies (10 atoms, 4×4×4 k-mesh, with a search for the band edges over many further k-points): 6 s on 16 vCPUs (AMD EPYC)."]}}